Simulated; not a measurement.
{"formula": "CsRbNa2I4", "space_group": "P2/m", "property": "Bader charges", "method": {"name": "r²SCAN+rVV10, with Bader's analysis of the density", "program": "our DFT code", "known_error": "In our tests on over 100 crystals, our DFT code's and VASP's mean charges of an element differed by 0.01 e in the median, and by about 0.3 e at most, in perchlorates, where our DFT code's match a calculation with all the electrons."}, "notes": ["A Bader charge is not an oxidation state: in a salt it's usually smaller, and in an alloy it also counts how the atoms share the space.", "Our own script averages the atoms' charges, and gives any maximum of the density on a bond between two like atoms of a non-metal or metalloid to those atoms.", "The values leave out spin–orbit coupling.", "The remaining notes are on the crystal's structure and ground state.", "The gap of a halide in r²SCAN+rVV10 is typically 25 to 35% too narrow, by our tests.", "With spin–orbit coupling a gap in r²SCAN+rVV10 is usually too narrow, so it needn't be nearer the real one than the gap without."], "structure": {"cell": {"a": 8.372, "b": 4.818, "c": 8.73, "beta": 108.54}, "sites": [["Cs", "1a", 0, 0, 0], ["Rb", "1e", 0.5, 0.5, 0], ["Na", "1f", 0, 0.5, 0.5], ["Na", "1g", 0.5, 0, 0.5], ["I", "2m", 0.2433, 0, 0.7107], ["I", "2n", 0.2713, 0.5, 0.2946]], "relaxed_in": "r²SCAN+rVV10", "starting_structure": "a calculated one from the Alexandria database"}, "values": {"mean_charges_e": {"Cs": 0.79, "Rb": 0.82, "Na": 0.88, "I": -0.84}, "mean_basin_volumes_Å3": {"Cs": 39.9, "Rb": 30.8, "Na": 10.8, "I": 59.7}}, "ground_state": {"method": "r²SCAN+rVV10", "program": "our DFT code", "energy_above_hull_meV_per_atom": 39, "magnetic_order": "none"}, "run_times": {"this_property": ["Our DFT code, r²SCAN+rVV10 single point with Bader charges (8 atoms, 120 k-points): 36 s on 4 vCPUs (Intel Xeon)."]}}